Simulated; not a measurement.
{"formula": "TlAg2AsS4", "space_group": "I222", "property": "spin–orbit splittings at the band edges", "method": {"name": "r²SCAN with spin–orbit coupling", "program": "dft", "known_error": "In our tests on 11 semiconductors with no atom heavier than tellurium, r²SCAN's split-off energies were typically 5% under the measured ones (in Carrier and Wei, arXiv:cond-mat/0403409), while its gaps are usually too narrow, and its spin splittings have had only one test against measurement (Sakano et al., arXiv:1205.3005)."}, "notes": ["The bands, and so the gap, were made self-consistent with spin–orbit coupling, with no atom moved.", "Coordinates of k are in the reciprocal axes of the conventional cell.", "The remaining notes are on the crystal's structure and ground state.", "r²SCAN puts Cu's and Ag's filled d levels too high, so such a compound's gap is typically 0.6 to 1.1 eV too narrow, and can close."], "values": {"r²SCAN_gap_without_the_coupling_eV": 0.95, "r²SCAN_gap_with_the_coupling_eV": 0.91, "valence_top_at": "zone-boundary point k = (0, 0, 1)", "conduction_bottom_at": "near k = (0.36, 0.49, 0.5)", "valence_spin_splitting_meV": 0, "valence_spin_splitting_coefficient_α_eV_Å": "under 0.05", "conduction_spin_splitting_meV": 45}, "structure": {"cell": {"a": 6.71, "b": 6.933, "c": 8.214}, "sites": [["Tl", "2a", 0, 0, 0], ["Ag", "4j", 0, 0.5, 0.1972], ["As", "2c", 0, 0, 0.5], ["S", "8k", 0.1882, 0.1866, 0.3502]], "relaxed_in": "r²SCAN", "starting_structure": "a calculated one from the Alexandria database"}, "ground_state": {"method": "r²SCAN", "program": "dft", "energy_above_hull_meV_per_atom": 0, "magnetic_order": "none"}, "notes_on_the_results": {"notes": ["Without the coupling, neither edge is a threefold level that lies clear of the other bands, so no split-off energy is given.", "Spins at the valence edge: the band's two branches lie within 1 meV of each other. Near the zone-boundary point k = (0, 0, 1) they have no splitting that is linear in k, or one with a coefficient under 0.05 eV Å. The fit gives about 0.046, which is too small to be resolved here.", "Spins at the conduction edge: the band's two branches lie 45 meV apart, with their spins along [1 0 0]. The edge is a valley away from the k-points at which time reversal makes them meet, so it has no linear coefficient."]}, "run_times": {"this_property": ["r²SCAN+SOC single point with band energies (8 atoms, 96 k-points, with a search for the band edges over many further k-points): 16 s on 16 vCPUs (AMD EPYC)."]}}